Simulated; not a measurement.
{"formula": "NiS", "space_group": "P6_3/mmc", "property": "relaxed structure and ground state", "method": {"name": "BEEF-vdW", "program": "VASP 6.6.1", "in_general": "The crystal is relaxed with density functional theory in VASP, a plane-wave PAW code, using BEEF-vdW, a nonlocal van der Waals functional that was trained on molecules, solids and surfaces, with spin. DFT starts from a learned potential's guess (PET-MAD or PET-OMat) where that lies near the starting structure, and from the starting structure too where the guess goes far. A few collinear magnetic orders are tried wherever a moment survives, and the relaxation keeps the starting symmetry unless such an order lowers it. All this is at 0 K, for perfectly ordered crystals, without zero-point energy, spin–orbit coupling or a Hubbard U. VASP gives the energies, forces and stresses, and our own optimiser moves the atoms and the cell, with the stress corrected for the finite cutoff.", "caveats": ["The ground state's runs didn't search the filling of the open d or f shell, so a state of lower energy, perhaps with a gap, may have been missed."]}, "values": {"volume_Å3_per_atom": 14.03, "density_g_per_cm3": 5.37, "formation_energy_eV_per_atom": -0.241, "band_gap_eV": 0.0, "magnetic_order": "antiferromagnetic", "net_spin_moment_μB_per_formula_unit": 0.0, "largest_atomic_spin_moment_μB": 0.8}, "structure": {"cell": {"a": 3.487, "c": 5.329}, "sites": [["Ni", "2a", 0, 0, 0], ["S", "2c", "1/3", "2/3", 0.25]], "relaxed_in": "BEEF-vdW", "starting_structure": "a measured one from the Crystallography Open Database", "before_relaxation": {"space_group": "P6_3/mmc", "cell": {"a": 3.439, "c": 5.351}, "sites": [["Ni", "2a", 0, 0, 0], ["S", "2c", "1/3", "2/3", 0.25]]}}, "measured": ["Measured at 300 K: a = 3.439 Å and c = 5.351 Å (Trahan et al., Physical Review B, 1970; COD 9009240). The relaxed volume is 2.4% larger."], "notes_on_the_results": {"notes": ["Relaxed NiS: space group P6_3/mmc, 4 atoms in the primitive cell, 14.03 Å³ per atom, 5.37 g/cm³", "Neighbours: Ni has 6 S at 2.41 Å and 2 Ni at 2.66 Å [NiS₆ octahedron]. S has 6 Ni at 2.41 Å.", "Formation energy: −0.241 eV per atom, from ferromagnetic fcc Ni (space group Fm-3m) and orthorhombic S₈ (space group Fddd).", "Magnetism: antiferromagnetic, with no net moment. Spins are opposed in all of the Ni–Ni pairs at 2.66 Å and in none at 3.49 Å. The spins form alternating (001) layers, 2.7 Å apart. The moments within atomic spheres, whose radii are about 0.4 of each atom's shortest bond and so grow with it, are Ni ±0.80 μB.", "This is the lowest state found from eight collinear starts. On the structure relaxed from parallel spins, rougher runs with fewer k-points give the states these energies in meV per Ni, by the share of Ni–Ni pairs that are opposed: this order (all at 2.63 Å and all at 4.35 Å), −17.3; no moments, 0. With each relaxed and with the full k-points, this state lies 23 meV per Ni below the state without moments.", "Band gap (BEEF-vdW): none, as the valence and conduction bands overlap, by at least 0.28 eV. The density of states at the Fermi level, averaged over about 0.1 eV, is 0.28 per eV per atom."]}, "run_times": {"this_calculation": ["VASP, BEEF-vdW single point, 10 runs (light settings): from 19 s (4 atoms, 600 k-points) to 3.3 min (8 atoms, 300 k-points, spin-polarised) on 16 vCPUs, summing to 14 min.", "The learned potential PET-OMat, finite-difference Hessian to precondition DFT's relaxation, 5 runs (4 atoms): 9 to 14 s each on 4 vCPUs (AMD EPYC), summing to 55 s.", "VASP, BEEF-vdW relaxation, 5 runs (4 atoms): from 74 s (486 k-points, 4 steps) to 6.2 min (2,250 k-points, spin-polarised, 3 steps) on 16 vCPUs (AMD EPYC), summing to 15 min.", "VASP, BEEF-vdW single point with band energies (4 atoms, 2,250 k-points, bands at 1,121 k-points, spin-polarised): 3.6 min on 16 vCPUs (Intel Xeon).", "Together these used 9.0 vCPU-hours."]}}